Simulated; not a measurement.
{"series": "added HX (9.3 per nm², or 14/3 for each (1×1) cell of the unreconstructed face), on a rearranged form of bare β-Si₃N₄(0001)", "what_changes": "the halogen X", "about": "These values are gathered from the members' own records, and the series may have further members that aren't given here. A pair of members is compared in the methods that have both. The methods disagree on it if two put it in opposite orders, each by more than any stated margin, and it's otherwise too close to tell if one is within that margin. Signs are counted likewise. A percentage is null where the mean size is within the margin. Agreement between methods doesn't show that they're right.", "quantities": [{"quantity": "the mean energy of HX(g) → HX(surface, split or whole), in eV", "methods_and_checks": ["r²SCAN+rVV10, on the lowest structures that a search on learned potentials and DFT's relaxations found. A mean or a change counts from the starting surface. RPBE, rev-vdW-DF2 and HSE06 are single points on the r²SCAN+rVV10 structures and lattice, and of those only rev-vdW-DF2 has dispersion. The cell keeps the untreated lattice, so a modified layer can be strained. Energies have no zero-point, thermal or spin–orbit terms, and none is a barrier. These values haven't been checked against measurements. The starting surface is a rearranged form, which a search with nothing added found below the surface as it was first made."], "members": [{"member": "F", "note": "Back bonds broken in the cell: 13. Added atoms that lie beneath a neighbour, other than H on N, O or a halogen: 1. Atoms other than H, N, O, S and halogens that lie over 1.2 Å from the starting places that they best match: 4 Si (up to 4.4 Å; 2 lifted by over 1.5 Å, and at most 2.7). Still whole: 0 of the 14 HF. New bonds among the surface's own atoms: 3 Si–N. These changes count from the rearranged start. Of the back bonds of the surface as it was first made it breaks fewer (6), so some may only undo that rearrangement. Formed, and still on the surface: 1 NH₃ (1 bonded to an atom of the surface).", "r²SCAN+rVV10": -3.09, "RPBE": -2.43, "rev-vdW-DF2": -2.79, "HSE06": -2.85}, {"member": "Cl", "note": "Back bonds broken in the cell: 9. Added atoms that lie beneath a neighbour, other than H on N, O or a halogen: 0. Atoms other than H, N, O, S and halogens that lie over 1.2 Å from the starting places that they best match: 3 Si (up to 2.2 Å). Still whole: 5 of the 14 HCl. New bonds among the surface's own atoms: 3 Si–N. These changes count from the rearranged start. Of the back bonds of the surface as it was first made it breaks fewer (none), so some may only undo that rearrangement.", "r²SCAN+rVV10": -2.36, "RPBE": -1.71, "rev-vdW-DF2": -2.16, "HSE06": -2.13}, {"member": "Br", "note": "Back bonds broken in the cell: 9. Added atoms that lie beneath a neighbour, other than H on N, O or a halogen: 0. Atoms other than H, N, O, S and halogens that lie over 1.2 Å from the starting places that they best match: 3 Si (up to 2.2 Å). Still whole: 5 of the 14 HBr. New bonds among the surface's own atoms: 3 Si–N. These changes count from the rearranged start. Of the back bonds of the surface as it was first made it breaks fewer (none), so some may only undo that rearrangement.", "r²SCAN+rVV10": -2.33, "RPBE": -1.63, "rev-vdW-DF2": -2.12, "HSE06": -2.06}], "agreement": {"margin": 0.03, "all methods": {"on_each_member's_sign": {"agree": 3, "disagree": 0}, "on_each_pair's_order": {"agree": 2, "disagree": 0, "too_close_to_tell": 1}}, "RPBE against r²SCAN+rVV10": {"on_each_member's_sign": {"agree": 3, "disagree": 0}, "on_each_pair's_order": {"agree": 2, "disagree": 0, "too_close_to_tell": 1}, "mean_difference": 0.67, "mean_absolute_difference_as_percent_of_the_mean_size": 25.8, "mean_absolute_difference_in_changes_between_members_as_percent_of_their_mean_size": 6.6}, "rev-vdW-DF2 against r²SCAN+rVV10": {"on_each_member's_sign": {"agree": 3, "disagree": 0}, "on_each_pair's_order": {"agree": 2, "disagree": 0, "too_close_to_tell": 1}, "mean_difference": 0.237, "mean_absolute_difference_as_percent_of_the_mean_size": 9.1, "mean_absolute_difference_in_changes_between_members_as_percent_of_their_mean_size": 13.2}, "HSE06 against r²SCAN+rVV10": {"on_each_member's_sign": {"agree": 3, "disagree": 0}, "on_each_pair's_order": {"agree": 2, "disagree": 0, "too_close_to_tell": 1}, "mean_difference": 0.247, "mean_absolute_difference_as_percent_of_the_mean_size": 9.5, "mean_absolute_difference_in_changes_between_members_as_percent_of_their_mean_size": 5.3}}}, {"quantity": "the rise of the vacuum level over the slab's inside, in eV", "methods_and_checks": ["r²SCAN+rVV10, on the lowest structures that a search on learned potentials and DFT's relaxations found. A mean or a change counts from the starting surface. RPBE, rev-vdW-DF2 and HSE06 are single points on the r²SCAN+rVV10 structures and lattice, and of those only rev-vdW-DF2 has dispersion. The cell keeps the untreated lattice, so a modified layer can be strained. Energies have no zero-point, thermal or spin–orbit terms, and none is a barrier. These values haven't been checked against measurements. The starting surface is a rearranged form, which a search with nothing added found below the surface as it was first made. A rebuilt layer's shift of levels depends on the structure that its search ended in, which all the methods share. In 76 such layers a second search moved it by a mean 22% (0.24 eV) in r²SCAN+rVV10, and by up to 2 eV, with a change of sign. It moved 78 plain overlayers' shifts by a mean 4%, and seven of those by 0.05 to 0.5 eV."], "members": [{"member": "F", "r²SCAN+rVV10": -0.93, "RPBE": -0.9, "rev-vdW-DF2": -0.94, "HSE06": -0.87}, {"member": "Cl", "r²SCAN+rVV10": 0.38, "RPBE": 0.39, "rev-vdW-DF2": 0.3, "HSE06": 0.4}, {"member": "Br", "r²SCAN+rVV10": 0.22, "RPBE": 0.2, "rev-vdW-DF2": 0.11, "HSE06": 0.22}], "agreement": {"margin": 0.03, "all methods": {"on_each_member's_sign": {"agree": 3, "disagree": 0}, "on_each_pair's_order": {"agree": 3, "disagree": 0}}, "RPBE against r²SCAN+rVV10": {"on_each_member's_sign": {"agree": 3, "disagree": 0}, "on_each_pair's_order": {"agree": 3, "disagree": 0}, "mean_difference": 0.00667, "mean_absolute_difference_as_percent_of_the_mean_size": 3.9, "mean_absolute_difference_in_changes_between_members_as_percent_of_their_mean_size": 3.8}, "rev-vdW-DF2 against r²SCAN+rVV10": {"on_each_member's_sign": {"agree": 3, "disagree": 0}, "on_each_pair's_order": {"agree": 3, "disagree": 0}, "mean_difference": -0.0667, "mean_absolute_difference_as_percent_of_the_mean_size": 13.1, "mean_absolute_difference_in_changes_between_members_as_percent_of_their_mean_size": 7.6}, "HSE06 against r²SCAN+rVV10": {"on_each_member's_sign": {"agree": 3, "disagree": 0}, "on_each_pair's_order": {"agree": 3, "disagree": 0}, "mean_difference": 0.0267, "mean_absolute_difference_as_percent_of_the_mean_size": 5.2, "mean_absolute_difference_in_changes_between_members_as_percent_of_their_mean_size": 4.6}}}, {"quantity": "the energy to take off SiX₄(g), in eV", "methods_and_checks": ["r²SCAN+rVV10. Each value is one local removal from the lowest structure that a search found, with ligands from within 5 Å. What stays behind was only relaxed, so a value is an upper bound, and can jump by several eV between members with the atom that was within reach and how well its hole heals. All the methods share those structures, so their agreement doesn't make such a jump a trend in etching. None has been checked against a measurement. RPBE, rev-vdW-DF2 and HSE06 are single points on the r²SCAN+rVV10 structures and lattice, and of those only rev-vdW-DF2 has dispersion. The cell keeps the untreated lattice, so a modified layer can be strained. Energies have no zero-point, thermal or spin–orbit terms, and none is a barrier."], "members": [{"member": "F", "note": "Bonds cut: 2 Si–N and 1 Si–F. It had 3 of its 4 ligands, and took 1 from other atoms.", "r²SCAN+rVV10": 2.2, "RPBE": 1.48, "rev-vdW-DF2": 1.95, "HSE06": 1.8}, {"member": "Br", "note": "Bonds cut: 3 Si–N, 1 Si–Br and 4 Br–H. It had 1 of its 4 ligands, but by the net change it left 1 of those behind, and took 4 from other atoms. With the rest in its lowest known form it would be 1.78 eV in r²SCAN+rVV10.", "r²SCAN+rVV10": 4.34, "RPBE": 2.53, "rev-vdW-DF2": 3.95, "HSE06": 3.62}], "agreement": {"margin": 0.03, "all methods": {"on_each_member's_sign": {"agree": 2, "disagree": 0}, "on_each_pair's_order": {"agree": 1, "disagree": 0}}, "RPBE against r²SCAN+rVV10": {"on_each_member's_sign": {"agree": 2, "disagree": 0}, "on_each_pair's_order": {"agree": 1, "disagree": 0}, "mean_difference": -1.27, "mean_absolute_difference_as_percent_of_the_mean_size": 38.7, "mean_absolute_difference_in_changes_between_members_as_percent_of_their_mean_size": 50.9}, "rev-vdW-DF2 against r²SCAN+rVV10": {"on_each_member's_sign": {"agree": 2, "disagree": 0}, "on_each_pair's_order": {"agree": 1, "disagree": 0}, "mean_difference": -0.32, "mean_absolute_difference_as_percent_of_the_mean_size": 9.8, "mean_absolute_difference_in_changes_between_members_as_percent_of_their_mean_size": 6.5}, "HSE06 against r²SCAN+rVV10": {"on_each_member's_sign": {"agree": 2, "disagree": 0}, "on_each_pair's_order": {"agree": 1, "disagree": 0}, "mean_difference": -0.56, "mean_absolute_difference_as_percent_of_the_mean_size": 17.1, "mean_absolute_difference_in_changes_between_members_as_percent_of_their_mean_size": 15.0}}}, {"quantity": "the energy to take off NH₃(g), in eV", "methods_and_checks": ["r²SCAN+rVV10. Each value is one local removal from the lowest structure that a search found, with ligands from within 5 Å. What stays behind was only relaxed, so a value is an upper bound, and can jump by several eV between members with the atom that was within reach and how well its hole heals. All the methods share those structures, so their agreement doesn't make such a jump a trend in etching. None has been checked against a measurement. RPBE, rev-vdW-DF2 and HSE06 are single points on the r²SCAN+rVV10 structures and lattice, and of those only rev-vdW-DF2 has dispersion. The cell keeps the untreated lattice, so a modified layer can be strained. Energies have no zero-point, thermal or spin–orbit terms, and none is a barrier."], "members": [{"member": "F", "note": "Bonds cut: 1 Si–N. It had 3 of its 3 ligands already.", "r²SCAN+rVV10": 0.51, "RPBE": 0.02, "rev-vdW-DF2": 0.43, "HSE06": 0.3}, {"member": "Cl", "note": "Bonds cut: 3 N–H and 3 Si–N. It had none of its 3 ligands, and took 3 from other atoms. With the rest in its lowest known form it would be 3.75 eV in r²SCAN+rVV10.", "r²SCAN+rVV10": 5.43, "RPBE": 3.77, "rev-vdW-DF2": 4.69, "HSE06": 5.13}, {"member": "Br", "note": "Bonds cut: 3 N–H and 3 Si–N. It had none of its 3 ligands, and took 3 from other atoms.", "r²SCAN+rVV10": 5.35, "RPBE": 3.66, "rev-vdW-DF2": 4.59, "HSE06": 5.02}], "agreement": {"margin": 0.03, "all methods": {"on_each_member's_sign": {"agree": 2, "disagree": 0, "too_close_to_tell": 1}, "on_each_pair's_order": {"agree": 3, "disagree": 0}}, "RPBE against r²SCAN+rVV10": {"on_each_member's_sign": {"agree": 2, "disagree": 0, "too_close_to_tell": 1}, "on_each_pair's_order": {"agree": 3, "disagree": 0}, "mean_difference": -1.28, "mean_absolute_difference_as_percent_of_the_mean_size": 34.0, "mean_absolute_difference_in_changes_between_members_as_percent_of_their_mean_size": 24.4}, "rev-vdW-DF2 against r²SCAN+rVV10": {"on_each_member's_sign": {"agree": 3, "disagree": 0}, "on_each_pair's_order": {"agree": 3, "disagree": 0}, "mean_difference": -0.527, "mean_absolute_difference_as_percent_of_the_mean_size": 14.0, "mean_absolute_difference_in_changes_between_members_as_percent_of_their_mean_size": 13.8}, "HSE06 against r²SCAN+rVV10": {"on_each_member's_sign": {"agree": 3, "disagree": 0}, "on_each_pair's_order": {"agree": 3, "disagree": 0}, "mean_difference": -0.28, "mean_absolute_difference_as_percent_of_the_mean_size": 7.4, "mean_absolute_difference_in_changes_between_members_as_percent_of_their_mean_size": 2.4}}}]}